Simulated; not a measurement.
{"formula": "Zr6FeZn", "space_group": "C2/m", "property": "magnetic ordering temperature, exchange couplings and magnons", "method": {"name": "r²SCAN linear response, with a classical Monte Carlo", "program": "The DFT code and UppASD 6.0.2"}, "notes": ["The spins are turned slightly, with all the electrons free to relax, and the energy is mapped on E = −Σ J e·e over pairs of unit vectors, so a positive J favours parallel spins.", "The Curie–Weiss temperature is much rougher than an ordering temperature, and can have the wrong sign where couplings compete.", "A coupling's neighbours are the number of such pairs that an atom of its first site has, on average.", "An element's sites are numbered as they come in the structure.", "The remaining notes are on the crystal's structure and ground state.", "r²SCAN puts the magnetic metals Cr, Fe and Co too low in energy beside many of their compounds, so one that has been made can seem unstable, most of all where that element is among its competing phases.", "r²SCAN can give a metal moments that are too large, or that the real one lacks, and can choose the wrong order."], "caution": "Some of these results are doubtful; see the notes after them.", "structure": {"cell": {"a": 5.982, "b": 9.398, "c": 5.907, "beta": 101.23}, "sites": [["Zr", "4i", 0.2597, 0, 0.3806], ["Zr", "8j", 0.1543, 0.1998, 0.756], ["Fe", "2a", 0, 0, 0], ["Zn", "2b", 0, 0.5, 0]], "relaxed_in": "r²SCAN", "starting_structure": "a calculated one from the Alexandria database"}, "values": {"neel_temperature_K": null, "mean_field_temperature_K": 71, "curie_weiss_temperature_K": -33, "model_keeps_the_order": true, "magnon_bandwidth_meV": 46, "fastest_magnon_speed_km_per_s": 24, "mean_spins_by_hirshfeld_partitioning_μB": {"Fe": 1.19}, "chief_couplings": [{"pair": "Fe–Fe", "distance_Å": 5.57, "neighbours": 2, "spins": "parallel", "J_meV": 1.23}, {"pair": "Fe–Fe", "distance_Å": 5.57, "neighbours": 2, "spins": "opposed", "J_meV": 0.67}, {"pair": "Fe–Fe", "distance_Å": 5.91, "neighbours": 2, "spins": "parallel", "J_meV": 1.84}, {"pair": "Fe–Fe", "distance_Å": 5.98, "neighbours": 2, "spins": "opposed", "J_meV": -3.18}, {"pair": "Fe–Fe", "distance_Å": 7.54, "neighbours": 2, "spins": "opposed", "J_meV": -3.53}, {"pair": "Fe–Fe", "distance_Å": 7.68, "neighbours": 2, "spins": "opposed", "J_meV": -1.09}, {"pair": "Fe–Fe", "distance_Å": 7.68, "neighbours": 2, "spins": "parallel", "J_meV": -0.78}, {"pair": "Fe–Fe", "distance_Å": 9.4, "neighbours": 2, "spins": "opposed", "J_meV": -1.63}]}, "ground_state": {"method": "r²SCAN", "program": "dft", "energy_above_hull_meV_per_atom": 113, "magnetic_order": "antiferromagnetic"}, "notes_on_the_results": {"notes": ["In this calculation it is a metal. The moments on Zr1 (0.13 μB) and Zr2 (0.10 μB) count as induced, and not as spins. Induced moments are by Hirshfeld's partitioning. The spins of Fe are given the atoms' own moments, by Hirshfeld's partitioning, since the DFT code's figure for the moment that turns with each is much smaller, or of the other sign. The magnons depend on that choice, and are rough.", "All of one atom's couplings add up to: Fe +19.7 meV. In such a sum each counts as positive where it favours this order. The model fades them out between 12 and 24 Å, and each sum is of the faded ones, though the chief couplings are given whole. Pairs that the crystal's symmetry relates have different couplings in this order, which no Heisenberg model on a rigid lattice would give. The couplings are therefore averaged for all but the magnons, and then add up to: Fe +18.3 meV. In the model, parallel spins lie 13 meV per spin above this order, with the structure held.", "This order isn't quite stable in the model, but cooling it in UppASD finds nothing that is lower by a thousandth of its energy. But the DFT code, with all the couplings that its k-mesh gives and none faded out, warned that the order is unstable. So it is doubtful that the order holds, though the model keeps it.", "In a classical Monte Carlo (UppASD) it orders at 49 K, against 71 K in mean field. In one direction the order has next to no stiffness, so the Monte Carlo's figure depends much on the shape of the sample that was simulated, and isn't given as a value.", "The magnons are from linear spin-wave theory without anisotropy. The long waves' speed in the slowest direction couldn't be settled. The higher magnons would be broadened by the electrons' spin flips. The model holds these small moments at a fixed size, so its magnons may be far off.", "The response is on a k-mesh of 324 points, with a smearing of 0.1 eV.", "A metal's distant couplings converge slowly. In our test on 142 metals of up to 16 atoms, by the force theorem, a k-mesh 1.5 times as fine, with the couplings faded out by 36 Å, changed the mean-field temperature by a median 1%. It changed those stiffnesses and magnon speeds that we would give as values by a median 3%, and one in ten by over 14%, and it reversed the order's stability against small turns in 9 of the metals."]}, "run_times": {"this_property": ["r²SCAN single point (16 atoms, 50 k-points, spin-polarised, light settings): 11 s on 16 vCPUs (Intel Xeon).", "r²SCAN single point with exchange couplings (16 atoms, 324 k-points, spin-polarised): 12 min on 16 vCPUs (Intel Xeon).", "UppASD, classical Heisenberg Monte Carlo temperature scan with the model's ground state and spin waves (2 spins and 350 couplings per cell, supercells of some thousands of spins): 4.7 min on 2 vCPUs (AMD EPYC).", "Together these used 3.4 vCPU-hours."]}}